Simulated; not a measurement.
{"formula": "CrSb2", "space_group": "Pnnm", "property": "sound speeds, the Debye temperature, and rough estimates of the thermal conductivity", "method": {"name": "Christoffel's equation for sound, starting from the crystal as relaxed in PBEsol", "program": "dft", "run_in": "PBEsol", "by_quantity": ["Debye temperature, longitudinal speed of sound, transverse speed of sound: PBEsol, from the elastic constants"], "in_general": "The elastic constants, from strained cells in the ground state's own method, give the speeds and the Debye temperature. Cahill's model gives the conductivity of a glass, and Slack's formula a rough one for the crystal, with no scattering calculated and the anharmonicity guessed from Poisson's ratio. In our test on 51 measured crystals, with r²SCAN's elastic constants, Slack's was typically off by a factor of 2.6, either way. The ground state's own program gives the stresses. Our own scripts fit the elastic constants to them, and apply the published formulas."}, "values": {"longitudinal_sound_speed_of_a_polycrystal_in_km/s": 4.51, "shear_sound_speed_of_a_polycrystal_in_km/s": 2.63, "Debye_mean_of_the_sound_speeds_in_km/s": 2.89, "highest_sound_speed_in_any_direction_in_km/s": 5.04, "lowest_sound_speed_in_any_direction_in_km/s": 2.03, "acoustic_impedance_of_a_polycrystal_in_MRayl": 33.7, "Debye_temperature_from_the_elastic_constants_in_K": 308, "least_lattice_thermal_conductivity_at_300_K_by_Cahill's_model_in_W/(m_K)": 0.65, "lattice_thermal_conductivity_at_300_K_by_Slack's_formula_in_W/(m_K)": 12.2}, "structure": {"cell": {"a": 5.96, "b": 6.792, "c": 3.244}, "sites": [["Cr", "2a", 0, 0, 0], ["Sb", "4g", 0.1832, 0.3615, 0]], "relaxed_in": "PBEsol", "starting_structure": "a measured one from the Crystallography Open Database"}, "notes_on_the_results": {"notes": ["Sound, from the elastic constants by the DFT code's PBEsol: in a polycrystal 4.51 km/s lengthwise and 2.63 in shear, from a bulk modulus of 82.8 GPa, a shear modulus of 51.8 GPa and a density of 7.48 g/cm³. Its acoustic impedance is 33.7 MRayl.", "The three waves' speeds in km/s are 4.58, 3.15 and 2.85 along a; 4.80, 3.15 and 2.03 along b; 4.28, 2.85 and 2.03 along c. Over all directions they range from 2.03 to 5.04.", "Debye temperature: 308 K, from a mean speed of 2.89 km/s, which is over the single crystal's directions and weights the slowest waves most.", "Cahill's model gives 0.65 W/(m K) at 300 K for the conductivity that its lattice would have as a glass, which is roughly the least that it could have.", "Slack's formula gives 12 W/(m K) at 300 K, for 6 atoms in the primitive cell and a Grüneisen parameter of 1.46, which is only guessed from Poisson's ratio, 0.24. No scattering of phonons was calculated."]}, "run_times": {"this_calculation": ["PBEsol relaxation in a fixed cell for the elastic constants, 9 runs (12 atoms, 567 k-points, spin-polarised): from 59 s to 4.6 min (both of those: 4 steps) on 16 vCPUs, summing to 18 min."]}}